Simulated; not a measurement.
{"formula": "Ba2AgBi", "space_group": "Fm-3m", "property": "refractive index and optical absorption", "method": {"name": "r²SCAN+rVV10 by independent particles, moved to HSE06's gap, without excitons, local fields, phonons or spin–orbit coupling", "program": "dft", "known_error": "In our tests on 54 crystals with direct gaps over 1.2 eV, it missed the refractive index measured below the gap by 3% on average, while Abbe numbers were about a quarter too high, and absorption near the edge was often only half the measured."}, "notes": ["The onsets share the error of HSE06's gap. In our tests on 80 compounds of Cu or Ag, HSE06 missed the measured gap by 0.35 eV on average, and was usually too narrow.", "Coordinates of k are in the reciprocal axes of the conventional cell."], "caution": "Some of these results are doubtful; see the notes after them.", "structure": {"cell": {"a": 8.346}, "sites": [["Ba", "8c", 0.25, 0.25, 0.25], ["Ag", "4a", 0, 0, 0], ["Bi", "4b", 0.5, 0.5, 0.5]], "relaxed_in": "r²SCAN+rVV10", "starting_structure": "a calculated one from the Alexandria database"}, "values": {"refractive_index_at_long_wavelengths": 4.99, "electronic_permittivity": 24.9, "refractive_index_at_589_nm": 3.14, "abbe_number": null, "onset_of_direct_absorption_at_1_per_μm_eV": 0.76, "onset_above_band_gap_eV": 0.47, "onset_of_direct_absorption_at_10_per_μm_eV": 0.79, "direct_absorption_at_589_nm_per_μm": 27, "efficiency_of_an_ideal_solar_cell_0.5_μm_thick_by_direct_absorption_percent": 3.7}, "ground_state": {"method": "r²SCAN+rVV10", "program": "dft", "energy_above_hull_meV_per_atom": 48, "magnetic_order": "none"}, "notes_on_the_results": {"notes": ["Every transition is moved up by 0.08 eV, which makes the least direct gap 0.76 eV, as in HSE06. The band gap in HSE06 is 0.29 eV, and without phonons nothing is absorbed between the two.", "The transition across r²SCAN+rVV10's least direct gap, at a point near k = (0.44, 0, 0), is allowed: its Kane energy 2|p|²/m is 4.55 eV, as a mean over polarisations.", "Up to 8 eV, the mean ε₂, smoothed, has peaks of 47 at 1.0 eV, 20 at 2.7 eV, 7.6 at 5.2 eV and 3.7 at 6.7 eV.", "Light of 589 nm lies above the direct gap, so the index there is the real part of a complex one, which we haven't tested and which can change fast with the wavelength. The index rises by 1.1607 from 656 to 486 nm, for an Abbe number of 1.8, which doesn't count, since the crystal absorbs at or near those wavelengths.", "Sunlight (AM1.5G) offers 69.0 mA/cm² above the band gap of 0.29 eV, of which a film 500 nm thick on a mirror, with no reflection at its front, absorbs 56.8 by direct transitions. With only the radiative loss of a perfect absorber with that gap, a film's efficiency would be 3.7%.", "Spin–orbit coupling, which is left out, narrows the least direct gap by 0.06 eV, and may move the onsets by as much.", "The remaining notes are on the crystal's structure and ground state.", "In r²SCAN+rVV10, a gap as narrow as this crystal's is often half the real one, or less."]}, "run_times": {"this_property": ["HSE06 single point with band energies, 3 runs (4 atoms, 5×5×5 k-mesh): from 13 s (bands at 4 k-points) to 18 s (bands at 5 k-points) on 16 vCPUs (AMD EPYC), summing to 44 s.", "r²SCAN+rVV10 single point with independent-particle optics, 2 runs (4 atoms, 6×6×6 k-mesh): 10 s (1 k-point for the optics, 18 empty bands) and 1.9 min (36 empty bands) on 4 vCPUs (AMD EPYC).", "Together these used 20 vCPU-minutes."]}}